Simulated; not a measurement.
{"formula": "Y2FeCrO6", "space_group": "P2_1/c", "property": "electronic permittivity and Born charges", "method": {"name": "HSE06 perturbation theory, with the ions held, on the structure from r²SCAN+U (U = 2.5 eV on Fe and 1 eV on Cr), in its magnetic order", "program": "dft", "known_error": "In our tests of HSE06 on 15 magnetic insulators, beside four in which it gave no value or didn't finish, the electronic permittivity was typically 6% from the measured one, and no crystal's mean error was much over 10%, except in two compounds of Eu, whose values were 20 and 51% too high."}, "notes": ["The indices and the reflectance, at normal incidence, hold well below the gap and above the vibrations, and the polarisability is by Clausius and Mossotti's relation. A single permittivity is a mean over directions, and the single index and the reflectance follow from the mean electronic permittivity. The principal indices are listed lowest first, and the birefringence is their spread.", "Tensors have x along a and y in the plane of a and b, and a Born tensor is that of the atom at its site's listed position, with a row for each direction of the field. An element's sites are numbered in the structure's order.", "The structure's stability wasn't tested in HSE06.", "The remaining notes are on the crystal's structure and ground state.", "In our tests on oxides, the gap in r²SCAN with a U missed measured ones by 0.5 eV on average, and was about as often too wide as too narrow.", "r²SCAN+U can choose the wrong magnetic order, or give one to a crystal that really has none."], "structure": {"cell": {"a": 5.266, "b": 5.569, "c": 9.229, "beta": 124.71}, "sites": [["Y", "4e", 0.2683, 0.0682, 0.7498], ["Fe", "2a", 0, 0, 0], ["Cr", "2d", 0.5, 0, 0.5], ["O", "4e", 0.1419, 0.0392, 0.2523], ["O", "4e", 0.2513, 0.6948, 0.0563], ["O", "4e", 0.3671, 0.1991, 0.057]], "relaxed_in": "r²SCAN+U (U = 2.5 eV on Fe and 1 eV on Cr)", "starting_structure": "a calculated one from the Materials Project"}, "values": {"electronic_permittivity": 4.81, "refractive_index": 2.19, "principal_refractive_indices": [2.169, 2.193, 2.216], "birefringence": 0.047, "reflectance_below_the_gap": 0.14, "electronic_polarisability_Å3_per_formula_unit": 14.9, "electronic_permittivity_tensor": [[4.81, 0, 0.01], [0, 4.91, 0], [0.01, 0, 4.7]], "born_charges_e": [{"site": "Y", "mean": 3.84, "tensor": [[3.95, -0.22, 0.01], [-0.16, 3.92, 0.02], [-0.03, -0.01, 3.64]]}, {"site": "Fe", "mean": 4.09, "tensor": [[4.03, -0.3, 0.34], [0.1, 4.21, 0.1], [-0.2, 0.16, 4.03]]}, {"site": "Cr", "mean": 3.25, "tensor": [[3.16, -0.21, -0.17], [0.01, 3.34, -0.1], [0.13, -0.12, 3.24]]}, {"site": "O1", "mean": -2.51, "tensor": [[-2.34, -0.29, -0.04], [-0.37, -1.98, 0.03], [0, -0.03, -3.2]]}, {"site": "O2", "mean": -2.5, "tensor": [[-2.61, 0.58, -0.11], [0.55, -2.85, 0.18], [-0.01, 0.15, -2.04]]}, {"site": "O3", "mean": -2.49, "tensor": [[-2.59, -0.53, 0.06], [-0.56, -2.86, 0.14], [0.07, 0.18, -2.04]]}]}, "ground_state": {"method": "r²SCAN+U", "program": "dft", "energy_above_hull_meV_per_atom": 6, "magnetic_order": "ferrimagnetic"}, "run_times": {"this_property": ["HSE06 single point (20 atoms, 24 k-points, spin-polarised): 33 s on 16 vCPUs (Intel Xeon).", "HSE06 DFPT permittivity and Born charges with their ground state (20 atoms, 24 k-points, further k-points of its own for the field's response, spin-polarised): 5.6 min on 32 vCPUs (Intel Xeon).", "Together these used 3.1 vCPU-hours."]}}